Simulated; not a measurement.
{"formula": "Zr2FeIr", "space_group": "P4/mmm", "property": "magnetocrystalline anisotropy and orbital moments", "method": {"name": "r²SCAN with spin–orbit coupling, in the projected form, by second variation, summed by tetrahedra", "program": "dft", "known_error": "On 20 ferromagnetic metals in our tests, given their measured structures and orders, it had the measured easy direction for 16 and the anisotropy constant within a factor of two for 10, but another order can reverse its sign. r²SCAN has no unique form for spins that can tilt. On 60 random magnets with small cells, in the DFT code but with smearing, older PAW data and coarser k-meshes, the spin–orbit part in its multicollinear form, which we trust less, differed from the projected form's by a median of 21%, and had the other sign for 6. In the projected form, second variation came within 10% of self-consistent runs for 56 of the 58 of those that had both."}, "notes": ["With so heavy an element, second variation can be a third off a self-consistent result.", "The anisotropy is for 0 K, and includes the dipolar energy. We haven't tested the orbital moments against measurements.", "The remaining notes are on the crystal's structure and ground state.", "r²SCAN puts the magnetic metals Cr, Fe and Co too low in energy beside many of their compounds, so one that has been made can seem unstable, most of all where that element is among its competing phases.", "r²SCAN can give a metal moments that are too large, or that the real one lacks, and can choose the wrong order."], "values": {"anisotropy_constant_MJ_per_m3": 0.19, "anisotropy_energy_meV_per_magnetic_atom": 0.082, "easy_axis": "c", "direction_is_clear_of_the_k_point_error": true, "spin_magnetisation_T": 0.16, "orbital_moments_μB": {"spins along c": {"Zr": -0.011, "Fe": 0.036, "Ir": 0.031}, "spins along a": {"Zr": -0.019, "Fe": 0.027, "Ir": 0.037}}}, "structure": {"cell": {"a": 3.242, "c": 6.521}, "sites": [["Zr", "2g", 0, 0, 0.2413], ["Fe", "1c", 0.5, 0.5, 0], ["Ir", "1d", 0.5, 0.5, 0.5]], "relaxed_in": "r²SCAN", "starting_structure": "a calculated one from the Alexandria database"}, "ground_state": {"method": "r²SCAN", "program": "dft", "energy_above_hull_meV_per_atom": 95, "magnetic_order": "ferromagnetic"}, "notes_on_the_results": {"notes": ["Spin–orbit coupling is added to the collinear state by second variation. In r²SCAN the spin moments within atomic spheres are Zr −0.26, Fe 1.79, Ir 0.18 μB.", "The easy axis is c. Spins at right angles to it, along a, cost 0.082 meV per magnetic atom more, so K = 0.192 MJ/m³, to within about 0.061 from the k-points and how they are summed.", "In meV per magnetic atom, the energy along a less that along c is made of +0.059 from spin–orbit coupling in second variation with smearing, +0.032 from removing the smearing and −0.009 from the dipolar fields between the atoms (without a sample's shape). Half the change in each element's spin–orbit energy is Zr −0.099, Fe +0.037, Ir +0.093. That splits what two elements cause together equally between them, and would add up to the first part if second order were exact. Here the shares add up to +0.031, which is far from it, so they are at best a rough guide to which element causes the anisotropy.", "Orbital moments are means over a site's atoms, projected on orthogonalised (Löwdin) atomic orbitals, in second variation, and positive where parallel to the atom's spin.", "The anisotropy field 2|K|/M would be 2.95 T and the hardness 3.00, but no field, magnetic hardness or energy product is given as a value where μ₀M is under 0.2 T.", "The dipolar part is summed over the spin density of the run without spin–orbit coupling. It leaves out each atom's field on itself, taking an atom to be all the points that lie nearest to it. With touching spheres as the atoms, it would be −0.008 meV per magnetic atom, in place of −0.009.", "In its projected form, r²SCAN sees the spin density only along the direction that is being tested, so a tilt of the spins away from that direction has no exchange field.", "The finest k-mesh has 13,824 points. The directions' energies are summed on it by tetrahedra, which have no smearing but converge more slowly with the k-mesh. The density, the spin and orbital moments and the elements' shares have a Gaussian smearing of 0.1 eV. The PAW data and the cutoff, of 627 eV, are the defaults of the DFT code.", "The remaining notes are on the crystal's structure and ground state.", "Another structure of this formula, one built by analogy with a form of Hf₂FeIr, in space group Fm-3m, lies 36 meV per atom below the crystal."]}, "run_times": {"this_property": ["r²SCAN single point (4 atoms, 512 k-points, spin-polarised): 18 s on 4 vCPUs (Intel Xeon).", "NumPy and SciPy, dipolar sum over the spin density: 2 s on 4 vCPUs (Intel Xeon).", "r²SCAN single point with force-theorem magnetic anisotropy, continued from the converged state, 2 runs (4 atoms, 512 k-points, spin-polarised): 1.8 min (4,096-point k-mesh for the non-self-consistent bands) and 3.1 min (13,824-point k-mesh for the non-self-consistent bands) on 4 vCPUs (Intel Xeon).", "Together these used 21 vCPU-minutes."]}}